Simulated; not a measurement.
{"material": "amorphous SiO₂/largely crystalline HfO₂ with an oxide layer of 50% Dy and 50% Ge", "family": "dipole layers between amorphous silica and largely crystalline hafnia", "design": {"dopant": "Ge", "codopant": "Dy", "share": 50}, "added_cations_1e14_per_cm2": {"Dy": 3.63, "Ge": 3.63}, "method": "Learned potentials made this structure. NEP89 quenched the two films, and PET-MAD relaxed them, and then, with every mass set to 25 u, melted the middle of the stack at 5000 K, held it at 3200 K for 4.5 ps, cooled it to 1400 K in 9 ps and then to 100 K, and relaxed it. r²SCAN in our DFT code at 500 eV (PAW, Γ point, dipole correction) then relaxed it for up to 12 steps, towards 0.12 eV/Å. Atoms tagged 0 stayed where the potentials put them, and those tagged 2 moved as one body. The undoped stacks' and crystalline oxides' values were calculated beforehand in our DFT code, with the same PAW files. A threshold shift is the vacuum step of a blank, which is the same stack with a layer of HfO₂, less this stack's. The learned potential is poor for open 4f shells, so it melted Y in place of Dy, and only the DFT relaxation tells the two apart. There Dy is trivalent, with its 4f electrons held in the core, so their levels are left out of the gap.", "check_against_measurements": "This method missed its check: for six elements, differences between mean shifts were 0.32 V off, where 0.25 was allowed and predicting no change gives 0.44. That supports a large change's direction, and not its size. The other quantities are unchecked. Measured with Dy alone, in other stacks: about −0.25 V from a 1 nm cap, of which an unknown share reached the interface (Van Elshocht et al., Journal of Vacuum Science and Technology B 27, 209, 2009). No measured shift was compared for Ge.", "limits": "There is no silicon channel, gate metal or fixed charge, and the layer was put at the interface by hand. The potentials have no explicit long-range electrostatics. PET-MAD's energies favour large dipoles more than r²SCAN's do, so it probably exaggerates differences between layers. The slab's free faces can set its gap. The melt's height is fixed by an assumed volume for each oxide, which the added thickness mostly repeats.", "note": "This is one small glass. Its step scatters from glass to glass by 0.6 to 1.2 V, depending on the layer, so only the mean of many is a prediction. A state's shares are as our DFT code divides it among the atoms, and another division would give other shares.", "caution": "Some of these results are doubtful; see the notes after them.", "zero_of_the_shifts": "The blank only adds HfO₂ to HfO₂, which should shift nothing, yet its vacuum step lies 0.26 ± 0.05 V from that of the stack with no layer, for an unknown cause. So the zero of these shifts is unsure by about that much, and those from the blank were mostly more negative than the measured ones. This layer's mean shift is negative from the blank and positive from the stack with no layer, so the calculation doesn't show which way it moves a threshold.", "threshold_shift_of_all_cells_V": {"mean": -0.188, "standard_error": 0.068, "cells": 127, "mean_from_the_stack_with_no_layer": 0.074}, "r2SCAN": {"vacuum_step_hafnia_less_silica_eV": -2.196, "slab_gap_eV": 3.291, "highest_filled_state_shares": {"O": 0.95, "Si": 0.03, "Hf": 0.0, "Dy": 0.02, "Ge": 0.0}, "lowest_empty_state_shares": {"O": 0.43, "Si": 0.0, "Hf": 0.57, "Dy": 0.0, "Ge": 0.0}, "threshold_shift_V": 0.521, "largest_force_left_eV_per_angstrom": 0.707, "dopants": {"Dy": {"effective_coordination_number": 4.76, "oxygen_bond_angstrom": 2.214, "share_of_its_oxygens_on_Si": 0.53, "share_of_its_oxygens_on_Hf": 0.37}, "Ge": {"effective_coordination_number": 4.17, "oxygen_bond_angstrom": 1.774, "share_of_its_oxygens_on_Si": 0.12, "share_of_its_oxygens_on_Hf": 0.71}}, "Si_O_Si_bridges": 42, "oxygens_on_one_Si": 12, "O_O_bonds": 0}, "structure_from_the_learned_potentials": {"cell_angstrom": [10.5, 10.5, 29.0], "elements": "O O O Si O O O Si Si Si O O O O Si O O O O O O O O O O Si Si O O O Si Si O Si O O Si O O O Si Si Si O Si O O Si O O O O O O O O Si O Si O O Si Si O Si O Si Si O Si O O O Hf O O Hf O O Hf O O O Hf O O Hf Hf Hf O O Hf Hf O O O Hf Hf O O O O O O O Hf O Hf Hf Hf O O O O O O O Hf O O Hf O O Hf O Hf O O O Hf Hf O Hf O O O O O O O O Hf Hf O O O O Dy Dy O Ge Dy O O O Ge O Dy Ge O Ge O O O O O", "tags": "1001110110101101100000101001101011100010000010100111001000101100001101112212211111121222211122112122221221111212122211112211211111112121122221211111111111111111111111", "positions_angstrom": [[6.965, 3.904, 15.771], [8.244, 7.063, 5.034], [1.873, 1.411, 6.853], [4.828, 4.6, 13.246], [1.19, 5.039, 12.166], [2.567, 6.592, 10.035], [1.326, 9.439, 7.122], [6.66, 6.414, 10.461], [9.834, 2.523, 9.556], [7.905, 9.722, 8.329], [5.644, 3.249, 12.72], [9.821, 8.393, 6.312], [7.997, 10.371, 12.197], [1.113, 0.418, 12.336], [4.308, 3.884, 6.242], [3.828, 5.078, 12.103], [5.15, 3.467, 10.125], [9.495, 9.501, 8.659], [7.973, 9.884, 5.118], [5.726, 4.216, 5.519], [7.394, 2.097, 5.386], [3.8, 10.243, 7.347], [8.494, 5.324, 13.984], [7.485, 3.846, 7.435], [7.393, 6.019, 9.045], [7.238, 3.66, 5.822], [0.405, 1.994, 6.602], [0.409, 2.57, 10.79], [6.816, 4.929, 11.243], [1.698, 5.361, 7.589], [3.836, 8.974, 13.291], [2.68, 9.256, 7.97], [2.644, 4.019, 9.955], [3.674, 7.784, 10.386], [9.006, 1.236, 10.022], [7.784, 0.582, 7.448], [1.443, 4.853, 6.058], [3.001, 4.612, 5.548], [4.043, 3.852, 14.423], [8.394, 4.509, 5.044], [8.338, 4.94, 8.293], [3.43, 1.327, 7.242], [1.965, 6.646, 8.528], [0.536, 7.417, 8.585], [7.76, 0.599, 10.81], [4.382, 4.26, 7.846], [9.166, 4.023, 9.391], [0.031, 8.687, 7.715], [7.431, 8.528, 7.29], [3.059, 9.202, 9.654], [3.625, 8.054, 11.986], [4.313, 10.431, 12.864], [0.649, 3.451, 5.965], [0.347, 5.81, 5.255], [7.122, 10.026, 9.712], [4.195, 2.248, 6.155], [9.213, 5.822, 5.57], [9.158, 5.789, 7.197], [6.278, 3.414, 11.206], [9.852, 1.128, 5.722], [5.887, 5.61, 13.85], [0.995, 2.041, 12.252], [8.248, 0.815, 5.894], [3.086, 7.684, 7.909], [8.273, 8.459, 5.875], [10.147, 2.132, 7.998], [2.466, 4.298, 11.568], [3.919, 3.439, 9.157], [3.798, 1.894, 8.715], [7.147, 5.266, 14.856], [2.503, 2.749, 12.23], [5.16, 7.073, 10.118], [9.088, 1.128, 21.69], [5.164, 9.965, 22.391], [4.491, 3.246, 17.234], [3.89, 2.822, 23.589], [5.363, 6.285, 22.079], [9.049, 10.198, 19.777], [9.379, 8.006, 21.187], [0.405, 4.838, 17.764], [3.196, 6.307, 15.839], [1.548, 6.792, 20.258], [3.118, 1.779, 15.546], [2.784, 7.848, 23.335], [9.736, 8.241, 18.236], [0.996, 4.498, 21.896], [5.257, 2.752, 22.049], [7.718, 1.085, 23.227], [0.326, 6.494, 21.879], [6.312, 0.782, 15.337], [6.087, 4.408, 18.763], [3.17, 4.415, 16.103], [2.544, 4.501, 23.198], [3.345, 9.803, 23.784], [8.838, 4.01, 21.405], [7.267, 6.766, 21.009], [10.425, 2.696, 22.156], [9.505, 1.57, 18.879], [5.963, 8.234, 22.88], [6.812, 6.073, 23.576], [3.75, 4.405, 21.553], [6.278, 4.471, 21.672], [1.274, 4.108, 15.74], [8.678, 9.606, 23.189], [1.089, 8.443, 22.426], [8.556, 7.379, 16.721], [0.142, 0.343, 17.638], [2.474, 1.075, 19.994], [7.85, 4.985, 19.764], [7.939, 7.707, 22.75], [5.526, 1.181, 18.029], [9.086, 2.755, 23.708], [10.326, 2.975, 17.553], [1.413, 2.831, 23.761], [1.514, 6.257, 23.64], [1.068, 0.839, 22.22], [7.172, 9.246, 17.635], [4.111, 4.388, 19.335], [4.036, 2.525, 19.969], [7.739, 6.703, 18.486], [10.175, 9.935, 21.627], [3.817, 7.875, 21.677], [2.472, 4.773, 18.164], [3.492, 8.234, 16.138], [6.101, 0.142, 23.966], [3.134, 7.742, 19.649], [4.512, 6.263, 20.009], [0.603, 2.103, 20.112], [6.955, 1.988, 11.074], [8.027, 8.392, 19.597], [6.663, 2.865, 17.448], [2.39, 9.024, 14.174], [7.85, 4.399, 23.074], [3.674, 9.83, 19.703], [6.381, 1.024, 21.662], [9.992, 6.032, 16.413], [7.056, 6.531, 15.845], [6.611, 2.838, 23.557], [9.242, 6.131, 23.086], [3.767, 1.026, 21.713], [3.969, 6.113, 23.598], [5.313, 9.657, 18.496], [2.643, 1.222, 23.359], [8.031, 2.996, 18.996], [0.244, 10.489, 14.988], [1.96, 8.385, 17.737], [7.448, 7.417, 11.401], [4.778, 1.576, 13.993], [0.844, 1.761, 15.893], [2.464, 1.466, 18.068], [0.786, 9.683, 13.582], [8.189, 8.469, 13.047], [4.082, 10.134, 16.778], [4.479, 7.893, 17.92], [4.712, 8.373, 14.528], [3.92, 1.405, 17.101], [9.772, 5.243, 19.303], [0.062, 4.835, 13.944], [7.528, 10.402, 16.217], [8.321, 9.063, 15.385], [0.6, 9.316, 18.335], [0.244, 2.638, 13.588], [1.14, 9.787, 19.985], [8.171, 1.286, 17.127], [6.286, 9.206, 20.237], [10.321, 8.34, 13.101]]}, "structure_after_r2SCAN": {"cell_angstrom": [10.5, 10.5, 29.0], "elements": "O O O Si O O O Si Si Si O O O O Si O O O O O O O O O O Si Si O O O Si Si O Si O O Si O O O Si Si Si O Si O O Si O O O O O O O O Si O Si O O Si Si O Si O Si Si O Si O O O Hf O O Hf O O Hf O O O Hf O O Hf Hf Hf O O Hf Hf O O O Hf Hf O O O O O O O Hf O Hf Hf Hf O O O O O O O Hf O O Hf O O Hf O Hf O O O Hf Hf O Hf O O O O O O O O Hf Hf O O O O Dy Dy O Ge Dy O O O Ge O Dy Ge O Ge O O O O O", "tags": "1001110110101101100000101001101011100010000010100111001000101100001101112212211111121222211122112122221221111212122211112211211111112121122221211111111111111111111111", "positions_angstrom": [[6.517, 4.721, 15.865], [8.244, 7.063, 5.034], [1.873, 1.411, 6.853], [4.577, 4.867, 13.144], [0.963, 5.091, 11.868], [2.565, 6.611, 10.034], [1.326, 9.439, 7.122], [6.646, 6.447, 10.432], [9.758, 2.545, 9.514], [7.905, 9.722, 8.329], [5.407, 3.458, 12.777], [9.821, 8.393, 6.312], [7.825, 10.514, 12.199], [0.793, 0.523, 12.391], [4.308, 3.884, 6.242], [3.609, 5.172, 11.924], [4.94, 3.54, 10.23], [9.495, 9.501, 8.659], [7.973, 9.884, 5.118], [5.726, 4.216, 5.519], [7.394, 2.097, 5.386], [3.8, 10.243, 7.347], [8.186, 5.099, 13.792], [7.485, 3.846, 7.435], [7.395, 6.036, 9.033], [7.238, 3.66, 5.822], [0.405, 1.994, 6.602], [0.336, 2.56, 10.732], [6.737, 4.956, 11.195], [1.698, 5.361, 7.589], [3.589, 9.164, 13.206], [2.68, 9.256, 7.97], [2.478, 3.967, 9.832], [3.676, 7.812, 10.373], [8.817, 1.355, 9.994], [7.784, 0.582, 7.448], [1.443, 4.853, 6.058], [3.001, 4.612, 5.548], [3.708, 4.353, 14.369], [8.394, 4.509, 5.044], [8.338, 4.94, 8.293], [3.43, 1.327, 7.242], [1.965, 6.646, 8.528], [0.536, 7.417, 8.585], [7.593, 0.686, 10.788], [4.382, 4.26, 7.846], [9.173, 4.067, 9.388], [0.031, 8.687, 7.715], [7.431, 8.528, 7.29], [3.036, 9.218, 9.65], [3.692, 8.122, 11.975], [3.876, 10.654, 12.738], [0.649, 3.451, 5.965], [0.347, 5.81, 5.255], [7.072, 10.048, 9.688], [4.195, 2.248, 6.155], [9.213, 5.822, 5.57], [9.158, 5.789, 7.197], [6.109, 3.487, 11.268], [9.852, 1.128, 5.722], [5.625, 5.964, 13.592], [0.788, 2.136, 12.24], [8.248, 0.815, 5.894], [3.086, 7.684, 7.909], [8.273, 8.459, 5.875], [10.147, 2.132, 7.998], [2.286, 4.347, 11.412], [3.84, 3.445, 9.13], [3.798, 1.894, 8.715], [6.909, 5.673, 14.584], [2.324, 2.84, 12.25], [5.15, 7.108, 10.08], [8.44, 1.78, 21.549], [4.516, 10.617, 22.25], [3.921, 3.826, 17.112], [3.242, 3.474, 23.447], [4.715, 6.938, 21.937], [8.408, 10.826, 19.649], [8.736, 8.659, 21.053], [-0.167, 5.39, 17.627], [2.77, 6.83, 15.807], [0.914, 7.429, 20.135], [2.55, 2.362, 15.403], [2.136, 8.5, 23.194], [9.157, 8.875, 18.124], [0.348, 5.15, 21.754], [4.609, 3.404, 21.907], [7.07, 1.738, 23.085], [-0.322, 7.146, 21.737], [5.695, 1.399, 15.232], [5.463, 5.023, 18.672], [2.64, 4.942, 15.94], [1.896, 5.153, 23.057], [2.696, 10.455, 23.642], [8.199, 4.668, 21.272], [6.653, 7.394, 20.84], [9.777, 3.348, 22.014], [8.894, 2.197, 18.722], [5.315, 8.886, 22.739], [6.164, 6.725, 23.434], [3.102, 5.057, 21.412], [5.63, 5.123, 21.53], [0.747, 4.627, 15.545], [8.03, 10.258, 23.048], [0.441, 9.095, 22.284], [8.086, 8.013, 16.58], [-0.504, 0.938, 17.492], [1.856, 1.711, 19.842], [7.24, 5.622, 19.607], [7.291, 8.359, 22.609], [4.923, 1.781, 17.934], [8.438, 3.407, 23.567], [9.747, 3.535, 17.374], [0.765, 3.483, 23.619], [0.866, 6.909, 23.498], [0.42, 1.491, 22.079], [6.545, 9.855, 17.499], [3.489, 5.029, 19.204], [3.4, 3.164, 19.821], [7.124, 7.316, 18.231], [9.527, 10.588, 21.486], [3.169, 8.527, 21.536], [1.878, 5.335, 18.009], [2.977, 8.777, 16.026], [5.453, 0.794, 23.825], [2.505, 8.38, 19.518], [3.878, 6.899, 19.885], [-0.018, 2.743, 19.967], [6.746, 2.048, 11.113], [7.413, 9.014, 19.431], [6.066, 3.488, 17.356], [2.078, 9.024, 13.938], [7.202, 5.051, 22.932], [3.066, 10.47, 19.595], [5.733, 1.676, 21.52], [9.516, 6.684, 16.375], [7.157, 7.255, 14.975], [5.963, 3.49, 23.415], [8.594, 6.783, 22.945], [3.119, 1.678, 21.571], [3.321, 6.766, 23.456], [4.709, 10.284, 18.396], [1.995, 1.874, 23.218], [7.436, 3.633, 18.878], [0.379, 10.657, 15.161], [1.396, 8.976, 17.655], [7.429, 7.444, 11.386], [4.089, 1.91, 13.811], [0.336, 2.209, 15.787], [1.869, 2.029, 17.898], [0.484, 9.82, 13.665], [7.779, 8.629, 13.099], [3.515, 10.717, 16.623], [3.907, 8.514, 17.843], [4.406, 8.826, 14.588], [3.359, 1.987, 16.953], [9.161, 5.836, 19.138], [-0.224, 5.084, 13.611], [6.922, 11.026, 16.106], [7.916, 9.799, 15.348], [0.03, 9.935, 18.181], [-0.015, 2.834, 13.492], [0.515, 10.436, 19.84], [7.539, 1.916, 17.027], [5.694, 9.83, 20.121], [9.898, 8.51, 13.384]]}, "notes_on_the_results": {"known_limit": "Where our DFT code holds a lanthanide's 4f shell in the core, it uses pslibrary's PAW files with an added f projector. That projector was set by agreement with VASP, so a repeat in VASP isn't wholly independent. "}, "run_times": ["melt and quench of 2 cells with the learned potential PET-MAD, 64 runs (166 atoms): 1,964 to 5,375 s each on 4 vCPUs (AMD EPYC, Intel Xeon).", "r²SCAN relaxation in our DFT code, 128 runs (166 atoms): 105 to 1,311 s each on 16 vCPUs (AMD EPYC, Intel Xeon).", "HSE06 single point in our DFT code, 4 runs (166 atoms): 472 to 553 s each on 16 vCPUs (AMD EPYC)."]}